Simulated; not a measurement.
{"material": "amorphous Sb₄₉Ge₁₄Se₂₀Te₁₇", "family": "selector and phase-change alloys", "design": {"base": "Sb", "second": "Ge", "second_percent": 14, "third": "Se", "third_percent": 20, "fourth": "Te", "fourth_percent": 17}, "nominal_atomic_percent": {"Ge": 14.0, "Sb": 49.0, "Se": 20.0, "Te": 17.0}, "method": "One cell of this glass, which learned potentials quenched from the melt and DFT then relaxed. One cell's values scatter about the glass's. The melts were cooled under a load, which was chosen to bring six trial glasses near their measured densities. So fast a quench leaves more disorder than a real glass has, and the composition may really crystallise or unmix. VASP then calculated the cells in r²SCAN+rVV10 at one k-point, without spin. A cell counts as relaxed if no force is over 0.15 eV/Å. A learned potential proposes how the ions follow a strain or a field, and directions in which it slides are pinned. That can leave one cell's modulus a fifth too high. The moduli are Voigt's averages, an upper bound. Neighbours are counted within 0.4 Å of the sum of their covalent radii but not across four-membered rings, and their means are over the atoms. The mean bond length averages each kind of bond's median. The formation energy is from the elements' crystals and molecules, whose runs had their own cutoff and k-meshes, with no correction. The electrons' responses are plain r²SCAN's. The spectrum is of independent electrons on a finer mesh, with the empty bands raised by HSE06's shift. Tauc's line is fitted where α is 100,000 to 400,000 per cm. The index is at 1550 nm, from that spectrum alone. The index leaves out the defects' absorption, below the Tauc gap or under 0.25 eV in r²SCAN. A nearly gapless cell's index can be a fifth from the others'.", "check_against_measurements": {"summary": "Against measurements on chalcogenide films and glasses, this method's mean error, and its root-mean-square error in a change, were: density 3% low and 4% (32 cases, and 1 with no value); Young's modulus 14% low and 20% (32 cases); index 7% high and 11% (18 cases); dielectric constant κ 4% high and 24% (8 cases, and 2 with no value); Tauc gap 22% low and 29% (27 cases). Over amorphous materials of all sorts, they were 1% high and 2% for 50 bond lengths, and 1% high and 13% for 53 coordination numbers. Between like materials the Tauc gap did no better than predicting no change. There were too few cases to judge dielectric constant κ. No formation energy or thermal conductivity was compared.", "properties": {"density": {"bar": "met", "least_change_taken_as_resolved": "10%"}, "Young's modulus": {"bar": "missed, with an error in a change of 20%, against a bar of 13% and 44% for predicting no change", "least_change_taken_as_resolved": "22%"}, "refractive index": {"bar": "missed, with an error in a change of 11%, against a bar of 3.5% and 22% for predicting no change", "least_change_taken_as_resolved": "13%"}, "mean bond length": {"bar": "missed, with an error in a change of 2.7% among films, against a bar of 2% and 22% for predicting no change", "least_change_taken_as_resolved": "4%"}, "mean coordination number": {"bar": "missed, with an error in a change of 13% (15% among films), against a bar of 10% and 69% for predicting no change", "least_change_taken_as_resolved": "17%"}}, "failed": {"Tauc gap, between like materials": "an error in a change of 29%, against a bar of 9% and 24% for predicting no change"}}, "atoms_in_the_cell": {"Ge": 14, "Sb": 50, "Se": 20, "Te": 17}, "density_g_per_cm3": 5.66, "youngs_modulus_gpa": 24.656, "mean_coordination": 2.891, "mean_bond_length_angstrom": 2.754, "formation_energy_ev_per_atom": 0.016, "bulk_modulus_gpa": 19.996, "shear_modulus_gpa": 9.524, "failures": [], "structure_from_the_learned_potential": {"cubic_cell_side_angstrom": 14.515, "positions_angstrom": {"Ge": [[2.323, 13.156, 4.329], [0.017, 5.947, 7.09], [3.709, 6.342, 8.468], [12.779, 1.425, 1.607], [12.311, 7.925, 2.152], [8.017, 12.88, 12.965], [12.068, 12.848, 2.034], [8.644, 9.216, 12.78], [5.746, 4.869, 0.783], [9.225, 5.482, 7.294], [0.201, 5.691, 0.599], [8.473, 1.291, 7.65], [13.836, 12.045, 5.324], [3.544, 13.256, 2.19]], "Sb": [[6.562, 0.385, 14.016], [9.157, 4.098, 2.075], [3.048, 4.677, 0.582], [0.844, 10.023, 1.469], [6.088, 7.449, 1.562], [6.798, 8.765, 9.298], [3.367, 13.134, 10.397], [9.073, 12.34, 4.594], [12.075, 2.336, 6.369], [11.896, 8.149, 4.842], [7.816, 4.59, 13.628], [5.094, 10.865, 5.708], [8.571, 11.08, 0.367], [9.548, 11.988, 9.819], [10.048, 3.971, 4.977], [5.622, 2.516, 6.533], [0.063, 0.068, 4.768], [8.906, 7.018, 2.049], [7.492, 11.907, 6.897], [5.922, 2.416, 10.672], [4.218, 10.962, 13.947], [1.441, 12.418, 8.374], [0.483, 5.536, 9.78], [3.142, 4.749, 3.955], [3.438, 3.693, 8.208], [6.886, 13.945, 3.59], [11.77, 4.642, 8.067], [9.007, 8.049, 5.171], [1.553, 0.687, 7.236], [13.979, 13.569, 10.142], [8.281, 2.034, 12.361], [12.823, 6.001, 11.648], [2.164, 1.895, 0.472], [1.521, 2.923, 10.622], [5.906, 4.764, 4.757], [2.592, 7.229, 10.808], [12.588, 5.378, 4.621], [1.012, 9.649, 9.504], [11.617, 7.847, 9.607], [6.12, 6.691, 7.473], [12.877, 9.285, 14.343], [13.524, 8.825, 7.627], [1.475, 3.705, 6.165], [9.013, 9.627, 7.673], [2.983, 7.584, 4.451], [11.14, 10.061, 11.389], [6.428, 5.835, 11.444], [11.091, 0.372, 3.476], [12.613, 1.789, 11.866], [5.746, 8.142, 5.015]], "Se": [[4.034, 1.086, 2.124], [14.442, 3.388, 12.808], [5.546, 11.973, 2.209], [3.154, 10.793, 11.56], [6.562, 3.388, 2.547], [2.877, 8.879, 0.253], [2.383, 12.676, 0.194], [11.137, 11.62, 0.147], [0.066, 7.381, 13.196], [14.146, 1.827, 8.914], [0.285, 7.566, 2.475], [1.384, 14.326, 11.733], [12.752, 11.027, 3.404], [2.154, 7.488, 6.96], [8.656, 10.042, 3.442], [7.252, 11.553, 11.078], [4.533, 1.046, 12.455], [8.144, 1.424, 5.297], [7.769, 3.594, 8.17], [13.858, 13.929, 0.841]], "Te": [[1.633, 10.741, 5.139], [3.481, 4.743, 12.248], [8.825, 0.451, 1.696], [11.147, 2.337, 14.224], [13.932, 10.905, 11.531], [12.317, 11.448, 7.374], [4.478, 10.439, 8.392], [10.801, 3.624, 10.618], [0.319, 2.878, 2.433], [9.948, 7.121, 13.862], [10.847, 0.37, 7.978], [12.085, 5.329, 1.639], [6.589, 0.122, 9.038], [10.146, 13.933, 11.814], [4.146, 14.164, 5.9], [8.88, 6.609, 10.241], [6.117, 8.159, 13.203]]}}, "structure_relaxed_by_dft": {"cubic_cell_side_angstrom": 14.712, "positions_angstrom": {"Ge": [[2.344, 13.594, 4.259], [0.105, 6.148, 6.993], [3.624, 6.806, 8.397], [12.933, 1.135, 1.597], [12.563, 7.799, 1.964], [8.354, 13.107, 13.321], [12.215, 12.774, 2.121], [8.714, 9.445, 13.233], [5.895, 4.556, 0.666], [9.376, 5.259, 6.791], [0.312, 5.841, 0.511], [8.43, 1.372, 7.806], [14.124, 12.225, 5.304], [3.603, 13.523, 2.135]], "Sb": [[6.942, 0.528, 14.165], [9.292, 4.082, 2.165], [3.136, 4.552, 0.574], [0.9, 10.111, 1.588], [6.063, 7.174, 1.504], [6.955, 8.904, 9.463], [3.117, 13.397, 10.648], [9.164, 12.463, 4.681], [12.502, 2.133, 6.966], [11.95, 8.034, 4.745], [8.077, 4.502, 13.74], [5.179, 11.211, 5.985], [8.542, 11.291, 0.596], [9.871, 12.089, 10.257], [10.302, 3.53, 4.867], [5.65, 2.757, 6.778], [14.71, 0.144, 4.882], [8.854, 6.981, 2.219], [7.696, 12.089, 7.069], [5.546, 2.055, 10.87], [4.194, 11.16, 14.084], [1.395, 12.771, 8.418], [0.397, 5.733, 9.843], [3.252, 4.97, 4.011], [3.459, 4.11, 8.333], [6.941, 14.067, 3.648], [11.912, 4.87, 7.762], [9.111, 8.117, 5.312], [1.635, 0.75, 7.335], [13.99, 13.784, 10.149], [8.165, 2.13, 12.103], [12.879, 6.247, 11.65], [2.157, 1.814, 0.406], [1.613, 3.336, 10.976], [5.996, 4.872, 4.817], [2.429, 7.591, 10.718], [12.644, 5.273, 4.884], [0.923, 9.831, 9.485], [11.707, 7.936, 9.459], [6.099, 7.008, 7.506], [13.304, 9.338, 14.52], [13.653, 8.991, 7.507], [1.617, 3.932, 6.196], [9.188, 9.778, 7.827], [3.135, 7.855, 4.332], [11.308, 9.884, 11.578], [6.648, 5.995, 11.745], [11.317, 0.112, 3.577], [12.824, 2.011, 11.989], [5.829, 8.516, 5.112]], "Se": [[4.14, 1.141, 1.986], [14.661, 3.548, 13.094], [5.569, 12.165, 2.23], [2.9, 11.032, 11.776], [6.761, 3.323, 2.695], [2.987, 9.07, 0.331], [2.397, 12.868, 0.18], [11.156, 11.443, 0.448], [0.22, 7.551, 13.423], [14.201, 1.831, 9.012], [0.365, 7.623, 2.499], [1.059, 14.53, 11.895], [13.064, 11.013, 3.487], [2.142, 7.852, 6.755], [8.815, 10.162, 3.563], [7.493, 11.901, 11.391], [4.731, 0.391, 12.73], [8.035, 1.444, 5.459], [7.883, 3.695, 8.319], [13.997, 13.814, 0.888]], "Te": [[1.861, 11.173, 5.189], [3.624, 4.728, 12.446], [8.997, 0.398, 1.843], [11.32, 2.003, 14.437], [13.989, 11.036, 11.543], [12.54, 11.67, 7.338], [4.604, 10.796, 8.673], [11.083, 4.004, 10.928], [0.261, 2.633, 2.391], [10.013, 7.453, 14.39], [10.745, 0.438, 8.402], [12.424, 5.312, 1.101], [6.724, 14.693, 9.19], [10.668, 13.911, 12.331], [4.137, 0.004, 5.834], [8.967, 6.788, 10.393], [6.189, 8.244, 13.542]]}}, "run_times": ["melt and quench on a learned NEP in LAMMPS, and an anneal on PET-MAD-S 1.6, 6 runs (99 to 101 atoms): 1,098 to 1,728 s each on 4 vCPUs (AMD EPYC).", "r²SCAN+rVV10 relaxation in VASP, 6 runs (99 to 101 atoms): 597 to 1,276 s each on 16 vCPUs (AMD EPYC, Intel Xeon).", "r²SCAN response to a field in VASP, with no result, 3 runs: 59 to 110 s each on 16 vCPUs (AMD EPYC, Intel Xeon).", "r²SCAN+rVV10 elastic constants in VASP, 6 runs (99 to 101 atoms): 804 to 1,237 s each on 16 vCPUs (AMD EPYC, Intel Xeon).", "HSE06 levels in VASP, 4 runs (99 to 101 atoms): 155 to 210 s each on 16 vCPUs (AMD EPYC, Intel Xeon).", "r²SCAN optical spectrum in VASP, 4 runs (99 to 101 atoms): 428 to 731 s each on 16 vCPUs (AMD EPYC, Intel Xeon).", "r²SCAN response to a field in VASP (99 atoms): 5,040 s on 16 vCPUs (AMD EPYC).", "r²SCAN+rVV10 force constants in VASP (99 atoms): 601 s on 16 vCPUs (AMD EPYC)."]}